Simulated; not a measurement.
{"formula": "Nd(HF)(BF4)2F", "space_group": "P2_1/m", "property": "Bader charges", "method": {"name": "r²SCAN, with Bader's analysis of the density", "program": "our DFT code", "known_error": "In our tests on ten compounds of lanthanides with 4f in the core, our DFT code's charge on the lanthanide was 0.03 to 0.08 e higher than VASP's, and no other element's differed by more."}, "notes": ["Sites are numbered by element in the order of the structure's list, and are given only where an element's atoms differ by 0.05 e or more.", "A Bader charge is not an oxidation state: in a salt it's usually smaller, and in an alloy it also counts how the atoms share the space.", "Our own script averages the atoms' charges, and gives any maximum of the density on a bond between two like atoms of a non-metal or metalloid to those atoms.", "The remaining notes are on the crystal's structure and ground state.", "Nd is calculated as trivalent, with its 4f electrons held in the core, so their moment and levels are left out. Its PAW file is pslibrary's, regenerated with an added f projector that was set by agreement with VASP.", "The gap in r²SCAN is usually too narrow, but the 4f levels that are left out, above all Pr's and Tb's, can really lie inside a wide gap, and make the real one narrower still."], "values": {"mean_charges_e": {"Nd": 2.51, "B": 2.53, "H": 0.77, "F": -0.83}, "charges_of_unlike_sites_e": {"F1": -0.78, "F2": -0.85, "F3": -0.85, "F4": -0.85, "F5": -0.77, "F6": -0.83, "F7": -0.85, "F8": -0.85}, "mean_basin_volumes_Å3": {"Nd": 15.3, "B": 1.0, "H": 0.9, "F": 14.9}}, "structure": {"cell": {"a": 7.143, "b": 5.878, "c": 8.719, "beta": 112.97}, "sites": [["Nd", "2e", 0.2345, 0.25, 0.1574], ["B", "2e", 0.4219, 0.25, 0.8108], ["B", "2e", 0.739, 0.25, 0.5495], ["H", "2e", 0.9447, 0.25, 0.3616], ["F", "2a", 0, 0, 0], ["F", "2e", 0.2796, 0.25, 0.8868], ["F", "2e", 0.3298, 0.25, 0.6421], ["F", "2e", 0.5735, 0.25, 0.396], ["F", "2e", 0.9506, 0.25, 0.2532], ["F", "2e", 0.9196, 0.25, 0.524], ["F", "4f", 0.2683, 0.556, 0.3593], ["F", "4f", 0.4516, 0.5557, 0.1317]], "relaxed_in": "r²SCAN", "starting_structure": "a calculated one from the Materials Project"}, "ground_state": {"method": "r²SCAN", "program": "our DFT code", "energy_above_hull_meV_per_atom": 0, "magnetic_order_without_4f_moments": "none"}, "run_times": {"this_property": ["Our DFT code, r²SCAN single point with Bader charges (28 atoms, 144 k-points): 19 s on 16 vCPUs (AMD EPYC)."]}}